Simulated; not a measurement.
{"formula": "MgVRh2", "space_group": "P4/mmm", "property": "magnetic ordering temperature, exchange couplings and magnons", "method": {"name": "r²SCAN linear response, with a classical Monte Carlo", "program": "The DFT code and UppASD 6.0.2"}, "notes": ["These values belong to the calculated collinear order, which may well not be the real one, and another order would have others.", "The spins are turned slightly, with all the electrons free to relax, and the energy is mapped on E = −Σ J e·e over pairs of unit vectors, so a positive J favours parallel spins.", "The model leaves out anisotropy, which can hold a collinear order against a small gain.", "The Curie–Weiss temperature is much rougher than an ordering temperature, and can have the wrong sign where couplings compete.", "A coupling's neighbours are the number of such pairs that an atom of its first site has, on average.", "The remaining notes are on the crystal's structure and ground state.", "r²SCAN can give a metal moments that are too large, or that the real one lacks, and can choose the wrong order."], "caution": "Some of these results are doubtful; see the notes after them.", "structure": {"cell": {"a": 2.99, "c": 6.337}, "sites": [["Mg", "1a", 0, 0, 0], ["V", "1b", 0, 0, 0.5], ["Rh", "2h", 0.5, 0.5, 0.2646]], "relaxed_in": "r²SCAN", "starting_structure": "a calculated one from the Alexandria database"}, "values": {"neel_temperature_K": null, "mean_field_temperature_K": null, "curie_weiss_temperature_K": 405, "model_keeps_the_order": false, "magnon_bandwidth_meV": null, "mean_spins_with_what_they_induce_μB": {"V": 1.14}, "chief_couplings": [{"pair": "V–V", "distance_Å": 2.99, "neighbours": 1, "spins": "parallel", "J_meV": 62.6}, {"pair": "V–V", "distance_Å": 2.99, "neighbours": 3, "spins": "33% opposed", "J_meV": 8.1}, {"pair": "V–V", "distance_Å": 4.23, "neighbours": 2, "spins": "parallel", "J_meV": 9.1}, {"pair": "V–V", "distance_Å": 4.23, "neighbours": 2, "spins": "opposed", "J_meV": -0.4}, {"pair": "V–V", "distance_Å": 5.98, "neighbours": 4, "spins": "half opposed", "J_meV": 1.8}, {"pair": "V–V", "distance_Å": 6.34, "neighbours": 2, "spins": "parallel", "J_meV": -1.5}, {"pair": "V–V", "distance_Å": 6.68, "neighbours": 4, "spins": "opposed", "J_meV": -1.3}, {"pair": "V–V", "distance_Å": 6.68, "neighbours": 2, "spins": "parallel", "J_meV": -0.5}, {"pair": "V–V", "distance_Å": 6.68, "neighbours": 2, "spins": "opposed", "J_meV": -0.2}, {"pair": "V–V", "distance_Å": 7.01, "neighbours": 2, "spins": "parallel", "J_meV": 1.7}, {"pair": "V–V", "distance_Å": 7.01, "neighbours": 2, "spins": "opposed", "J_meV": 0.5}, {"pair": "V–V", "distance_Å": 7.01, "neighbours": 4, "spins": "parallel", "J_meV": 0.0}]}, "ground_state": {"method": "r²SCAN", "program": "dft", "energy_above_hull_meV_per_atom": 12, "magnetic_order": "antiferromagnetic"}, "notes_on_the_results": {"notes": ["With all its spins parallel, the crystal lies 6.9 meV per spin above this order in r²SCAN, which is far more than in the model. So its spins don't follow the model, and none of these values can be relied on.", "In this calculation it is a metal. The moment on Rh (0.16 μB) counts as induced, and not as a spin. Induced moments are by Hirshfeld's partitioning.", "All of one atom's couplings add up to: V +115 meV. In such a sum each counts as positive where it favours this order. The model fades them out between 12 and 24 Å, and each sum is of the faded ones, though the chief couplings are given whole. Pairs that the crystal's symmetry relates have different couplings in this order, which no Heisenberg model on a rigid lattice would give. One cause may be that the order strains the cell, so that the pairs' lengths differ from those listed by up to 0.21 Å. The couplings are therefore averaged, and then add up to: V +40.1 meV. In the model, parallel spins lie 32 meV per spin below this order, with the structure held.", "Cooled in UppASD, the model ends in another collinear order, 32 meV per spin below this order. That gain is 61.6% of the cooled state's energy. In that state the V–V pairs at 2.99 Å that are opposed in this order have a mean cosine of +1.00, and the V–V pairs at 4.23 Å that are opposed in this order have a mean cosine of +1.00. That is for the averaged couplings. With those that were calculated, a small turn lowers this order's energy.", "In a classical Monte Carlo (UppASD) the cooled state orders at 229 K, against 405 K in mean field. Since that state isn't the collinear order that was calculated, neither of its temperatures is given as a value. Couplings from small turns may not hold so far from the calculated order, so they suggest only that turning some spins would lower it. Moments this small change their size as they turn, which the model leaves out, so the temperatures may be wrong by a factor of two or more.", "The response is on a k-mesh of 544 points, with a smearing of 0.1 eV.", "A metal's distant couplings converge slowly. In our test on 142 metals of up to 16 atoms, by the force theorem, a k-mesh 1.5 times as fine, with the couplings faded out by 36 Å, changed the mean-field temperature by a median 1%. It changed those stiffnesses and magnon speeds that we would give as values by a median 3%, and one in ten by over 14%, and it reversed the order's stability against small turns in 9 of the metals.", "The remaining notes are on the crystal's structure and ground state.", "In its magnetic order, a distortion strains the crystal by up to 0.3% and shifts atoms by up to 0.10 Å, which is averaged out in the structure that is given."]}, "run_times": {"this_property": ["r²SCAN single point (16 atoms, 72 k-points, spin-polarised, light settings): 21 s on 4 vCPUs (AMD EPYC).", "r²SCAN single point with exchange couplings (16 atoms, 544 k-points, spin-polarised): 9.0 min on 16 vCPUs (Intel Xeon).", "UppASD, classical Heisenberg Monte Carlo temperature scan with the model's ground state (4 spins and 1,992 couplings per cell, supercells of some thousands of spins): 8.4 min on 2 vCPUs (AMD EPYC).", "Together these used 2.7 vCPU-hours."]}}